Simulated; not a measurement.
{"conductor": "RuAl (CsCl type)", "boundary": "Σ3 (111)[1-10] symmetric tilt boundary", "disorientation_deg": 60.0, "guest": "Zn in place of Ru", "series": ["The resistance that guests add to the Σ3 (111)[1-10] symmetric tilt boundary of RuAl (CsCl type)", "The resistance that Zn adds to conductors' grain boundaries"], "method": "Landauer transmission at zero bias between two semi-infinite perfect crystals, from plane-wave PAW DFT in our DFT code, in r²SCAN, PBEsol and LAK (the meta-GGA of Lebeda, Aschebrock and Kümmel), all on one structure. The junction's potential comes from a slab of 55 atoms, with about 15 Å or more of each crystal, k-points that span 38 Å or more, a Gaussian smearing of 0.1 eV and no search for lower electronic states. Each crystal's potential comes from a bulk run of its own. The plane waves fade out smoothly around 450 eV in r²SCAN, 360 eV in PBEsol and 570 eV in LAK. The conductance per area, G, is averaged over the electrons' energies at 300 K, with the atoms at rest, and is summed over 1,467 inequivalent k-points in r²SCAN, which the program refined. With G₁ and G₂ the perfect crystals' ballistic conductances, the specific resistance is 1/G − (1/G₁ + 1/G₂)/2, a formula that takes the arriving electrons' directions to be randomised. 1 fΩ m² is 10⁻¹⁵ Ω m². Those sizes and methods are of the cell with 6.49 guests per nm². The clean boundary has the same cutoffs, in its own repeat.", "structure_found_by": "The clean boundary is flat, ordered and at 0 K. 1,140 trials on interatomic potentials, ranked by the learned potential PET-MAD, proposed its forms, at the crystal's own composition. r²SCAN relaxed the best in a periodic bicrystal, whose boundaries are about 12 Å apart, and this is the lowest that ended soundly, or the simplest that ties with it. It was then set between two perfect crystals at r²SCAN's lattice, which were held at the offset of that bicrystal's grains, and r²SCAN relaxed the 19 Å between them again, in a slab with about 7 Å or more of each. At 1.62 guests per nm², a learned potential proposed the guest's sites, r²SCAN relaxed 2 of them, and the lowest sound one was taken. Each denser cell starts from that site in a smaller repeat, with no new search, so it needn't be the lowest form at its coverage, and whether it would form wasn't calculated. Every cell was relaxed as a bicrystal with guests at one of its two boundaries, whose grains could part and slide, and then between perfect crystals as the clean one was. The guests are an ordered array, and not a random one. The dilute guest had no moment over 0.1 μB, so no cell has spin.", "tests": "On 15 ordered grain boundaries in 11 conductors, 25 Å of each crystal in the slab changed the resistance by at most 0.5%. Relaxing a region about 10 Å thicker around each of those boundaries changed its resistance by at most 2%. As a second code, SIESTA with TBtrans repeated 200 of our smaller ordered boundaries in PBEsol, on the same structures and by the same formula. Of those, 95 had a guest, and 183 were drawn at random. It gave no result on 2 more. Our DFT code's whole resistance differed from SIESTA's by a median 1.3%, and by at most 20%. In seven null tests, in which the guest was the host's own atom in a shaken supercell, the resistance came within 1.5% of the clean boundary's, and our margin for a real change is twice that. Without the refined run, what the guests add in the main method moved by a median 0.2% of the clean boundary's resistance, and by at most 3%, in 51 cells of 19 cases. A null test at copper's coherent twin was then 3.6% off, so without that run the margin is 7% at a boundary that reflects under a tenth.", "lab_check": "We found no usable measurement of what a known amount of an impurity adds to a boundary's resistance. On elemental metals' clean boundaries this method missed its lab check, as in earlier studies, since real polycrystals resisted up to several times as much.", "the_dilute_site": {"about": "In r²SCAN, PBEsol and RPBE, on r²SCAN's structures, scaled to each method's lattice, at a fixed length and at 0 K. A negative energy favours the boundary over the guest's lowest such site in the bulk. In 20 tests, twice the area moved such an energy by about 0.04 eV on average (3 to 6% of the mean size), and by 0.2 eV at most. The lab check above isn't of these energies.", "sort": "in place of Ru", "distance_from_the_boundary's_plane_A": 1.25, "segregation_energy_eV": {"r²SCAN": -0.08, "PBEsol": -0.22, "RPBE": -0.12}}, "by_coverage": [{"guests_per_nm2": 1.62, "guests'_spacing_along_their_rows_and_between_those_A": [8.4, 7.3], "doubts": ["Some of these results are doubtful; see the notes after them."], "results": {"r²SCAN": {"specific_resistance_fOhm_m2": 1.95, "conductance_per_fOhm_m2": 0.3744, "perfect_crystal's_ballistic_conductance_per_fOhm_m2": 1.39, "percent_of_channels_reflected": 73.0, "program's_estimate_of_the_k_sum's_error_in_the_conductance_percent": 0.8}, "PBEsol": {"specific_resistance_fOhm_m2": 1.84, "conductance_per_fOhm_m2": 0.3913, "perfect_crystal's_ballistic_conductance_per_fOhm_m2": 1.39, "percent_of_channels_reflected": 71.8, "program's_estimate_of_the_k_sum's_error_in_the_conductance_percent": 0.6}, "LAK": {"specific_resistance_fOhm_m2": 2.11, "conductance_per_fOhm_m2": 0.3536, "perfect_crystal's_ballistic_conductance_per_fOhm_m2": 1.39, "percent_of_channels_reflected": 74.5, "program's_estimate_of_the_k_sum's_error_in_the_conductance_percent": 0.9}}, "clean_boundary's_specific_resistance_fOhm_m2": {"r²SCAN": 1.5, "PBEsol": 1.5, "LAK": 1.53}, "added_resistance_fOhm_m2": {"r²SCAN": 0.45, "PBEsol": 0.34, "LAK": 0.58}, "added_as_percent_of_the_clean": {"r²SCAN": 30, "PBEsol": 23, "LAK": 38}, "agreement": "All 3 methods with a value have it raise the resistance, by 23% to 38%.", "in_r²SCAN": {"guest's_neighbours_within_1.25_times_its_shortest_bonds_A": {"Ru": [2.46, 2.76, 2.76, 2.76], "Al": [2.53, 2.61, 2.61, 2.61, 2.68, 2.68, 2.68]}, "widening_over_the_clean_boundary_A": 0.02, "grains'_slide_from_the_start_A": 0.0, "largest_change_in_a_distance_under_3.5_A_from_the_start_A": 0.02, "guest's_Bader_charge_e": -0.5}, "notes_on_the_results": {"doubts": ["In r²SCAN and PBEsol and LAK this cell or the clean one lacks the second, refined self-consistent run, so their difference is less sure."]}}, {"guests_per_nm2": 3.24, "guests'_spacing_along_their_rows_and_between_those_A": [4.2, 7.3], "doubts": ["Some of these results are doubtful; see the notes after them."], "results": {"r²SCAN": {"specific_resistance_fOhm_m2": 2.09, "conductance_per_fOhm_m2": 0.3554, "perfect_crystal's_ballistic_conductance_per_fOhm_m2": 1.39, "percent_of_channels_reflected": 74.4, "program's_estimate_of_the_k_sum's_error_in_the_conductance_percent": 0.9}, "PBEsol": {"specific_resistance_fOhm_m2": 1.96, "conductance_per_fOhm_m2": 0.3728, "perfect_crystal's_ballistic_conductance_per_fOhm_m2": 1.39, "percent_of_channels_reflected": 73.1, "program's_estimate_of_the_k_sum's_error_in_the_conductance_percent": 0.8}, "LAK": {"specific_resistance_fOhm_m2": 2.24, "conductance_per_fOhm_m2": 0.3376, "perfect_crystal's_ballistic_conductance_per_fOhm_m2": 1.39, "percent_of_channels_reflected": 75.7, "program's_estimate_of_the_k_sum's_error_in_the_conductance_percent": 0.8}}, "clean_boundary's_specific_resistance_fOhm_m2": {"r²SCAN": 1.5, "PBEsol": 1.5, "LAK": 1.53}, "added_resistance_fOhm_m2": {"r²SCAN": 0.59, "PBEsol": 0.46, "LAK": 0.71}, "added_as_percent_of_the_clean": {"r²SCAN": 39, "PBEsol": 31, "LAK": 47}, "agreement": "All 3 methods with a value have it raise the resistance, by 31% to 47%.", "in_r²SCAN": {"guest's_neighbours_within_1.25_times_its_shortest_bonds_A": {"Ru": [2.46, 2.77, 2.77, 2.82], "Al": [2.55, 2.6, 2.61, 2.61, 2.7, 2.71, 2.71]}, "widening_over_the_clean_boundary_A": 0.05, "grains'_slide_from_the_start_A": 0.01, "largest_change_in_a_distance_under_3.5_A_from_the_start_A": 0.09, "guest's_Bader_charge_e": -0.49}, "notes_on_the_results": {"doubts": ["In r²SCAN and PBEsol and LAK this cell or the clean one lacks the second, refined self-consistent run, so their difference is less sure."]}}, {"guests_per_nm2": 6.49, "guests'_spacing_along_their_rows_and_between_those_A": [4.2, 3.7], "doubts": ["Some of these results are doubtful; see the notes after them."], "results": {"r²SCAN": {"specific_resistance_fOhm_m2": 2.14, "conductance_per_fOhm_m2": 0.3501, "perfect_crystal's_ballistic_conductance_per_fOhm_m2": 1.39, "percent_of_channels_reflected": 74.8, "program's_estimate_of_the_k_sum's_error_in_the_conductance_percent": 0.9}, "PBEsol": {"specific_resistance_fOhm_m2": 2.02, "conductance_per_fOhm_m2": 0.3646, "perfect_crystal's_ballistic_conductance_per_fOhm_m2": 1.38, "percent_of_channels_reflected": 73.7, "program's_estimate_of_the_k_sum's_error_in_the_conductance_percent": 0.9}, "LAK": {"specific_resistance_fOhm_m2": 2.25, "conductance_per_fOhm_m2": 0.3368, "perfect_crystal's_ballistic_conductance_per_fOhm_m2": 1.39, "percent_of_channels_reflected": 75.7, "program's_estimate_of_the_k_sum's_error_in_the_conductance_percent": 0.9}}, "clean_boundary's_specific_resistance_fOhm_m2": {"r²SCAN": 1.5, "PBEsol": 1.5, "LAK": 1.53}, "added_resistance_fOhm_m2": {"r²SCAN": 0.63, "PBEsol": 0.52, "LAK": 0.72}, "added_as_percent_of_the_clean": {"r²SCAN": 42, "PBEsol": 35, "LAK": 47}, "agreement": "All 3 methods with a value have it raise the resistance, by 35% to 47%.", "in_r²SCAN": {"guest's_neighbours_within_1.25_times_its_shortest_bonds_A": {"Ru": [2.46, 2.81, 2.81, 2.81], "Al": [2.6, 2.6, 2.6, 2.6, 2.76, 2.76, 2.76]}, "widening_over_the_clean_boundary_A": 0.13, "grains'_slide_from_the_start_A": 0.01, "largest_change_in_a_distance_under_3.5_A_from_the_start_A": 0.13, "guest's_Bader_charge_e": -0.45}, "notes_on_the_results": {"doubts": ["In r²SCAN and PBEsol and LAK this cell or the clean one lacks the second, refined self-consistent run, so their difference is less sure."]}}], "the_boundary": {"about": "In r²SCAN, for the clean boundary in the periodic bicrystal. A bond joins unlike atoms within 3.23 Å. An atom is disturbed if its neighbours lie, as a root mean square, over a tenth of the shortest bond from their places in either grain.", "lattice_constants_A": [2.983, 2.983, 2.983], "energy_J_m2": 1.557, "excess_volume_A3_per_A2": 0.43, "repeat's_area_A2": 15.4, "the_boundary's_plane_is": "a mirror", "disturbed_atoms_per_nm2": 32.4, "net_bonds_missing_per_nm2": 13.0, "shortest_distances_A": {"bicrystal": {"Al–Al": 2.92, "Al–Ru": 2.49, "Ru–Ru": 2.32}, "bulk": {"Al–Al": 2.98, "Al–Ru": 2.58, "Ru–Ru": 2.98}}}, "structure_at_6.49_guests_per_nm2": {"guest's_place_among_the_atoms_between_counted_from_0": 9, "repeat_in_the_plane_A": [[4.2186, 0.0, 0.0], [2.1093, 3.6535, 0.0]], "lower_crystal": {"fills_the_heights_below_A": 3.218, "vectors_A": [[-2.1093, 3.6535, 0.0], [-4.2186, 0.0, 0.0], [-2.1093, 1.2178, 1.7223]], "atoms_A": [["Ru", 2.107, 0.004, 6.232], ["Al", 2.107, 0.004, 8.815]]}, "atoms_between_A": [["Al", 2.107, 0.004, 3.646], ["Ru", 2.107, 2.44, 4.506], ["Al", 4.217, 1.222, 5.381], ["Ru", 2.107, 0.004, 6.22], ["Al", 2.107, 2.44, 7.119], ["Ru", 4.217, 1.222, 7.982], ["Al", 2.107, 0.004, 8.726], ["Ru", 2.107, 2.44, 9.924], ["Al", 4.217, 1.222, 10.416], ["Zn", 2.107, 0.004, 11.33], ["Al", 2.108, 2.44, 12.625], ["Ru", 2.108, 0.004, 13.789], ["Al", 4.217, 1.222, 14.554], ["Ru", 2.108, 2.44, 15.27], ["Al", 2.108, 0.004, 16.341], ["Ru", 4.217, 1.222, 17.108], ["Al", 2.108, 2.44, 17.948], ["Ru", 2.108, 0.004, 18.862], ["Al", 4.217, 1.222, 19.69], ["Ru", 2.108, 2.44, 20.563], ["Al", 2.108, 0.004, 21.437]], "upper_crystal": {"fills_the_heights_above_A": 21.856, "vectors_A": [[2.1093, -3.6535, 0.0], [4.2186, 0.0, 0.0], [2.1093, -1.2178, 1.7223]], "atoms_A": [["Ru", 2.108, 0.004, 18.842], ["Al", 2.108, 0.004, 21.426]]}}, "run_times": ["r²SCAN relaxation between two leads, in our DFT code, 2 runs (37 atoms): 12 to 48 s each on 16 vCPUs (AMD EPYC).", "r²SCAN relaxation of a bicrystal and its third vector, in our DFT code, 2 runs (112 atoms): 30 to 51 s each on 32 vCPUs (AMD EPYC, Intel Xeon).", "r²SCAN relaxation between two leads, in our DFT code, 2 runs (74 to 148 atoms): 57 to 122 s each on 32 vCPUs (AMD EPYC).", "r²SCAN transmission in our DFT code, 2 runs (110 to 220 atoms): 698 to 2,533 s each on 32 vCPUs (AMD EPYC).", "PBEsol transmission in our DFT code, 2 runs (110 to 220 atoms): 480 to 5,901 s each on 32 vCPUs (AMD EPYC, Intel Xeon).", "LAK transmission in our DFT code, 2 runs (110 to 220 atoms): 983 to 4,712 s each on 32 vCPUs (AMD EPYC).", "r²SCAN transmission in our DFT code, 2 runs (55 atoms): 186 to 660 s each on 16 vCPUs (AMD EPYC, Intel Xeon).", "PBEsol transmission in our DFT code, 2 runs (55 atoms): 139 to 831 s each on 16 vCPUs (Intel Xeon, Intel Xeon 6975P-C).", "LAK transmission in our DFT code, 2 runs (55 atoms): 338 to 1,088 s each on 16 vCPUs (Intel Xeon).", "r²SCAN relaxation of a bicrystal and its third vector, in our DFT code, 4 runs (28 to 56 atoms): 13 to 47 s each on 16 vCPUs (AMD EPYC, Intel Xeon)."]}